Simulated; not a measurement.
{"formula": "Bi12TiO20", "space_group": "I23", "property": "Seebeck coefficient against doping and temperature", "of": {"carriers": "electrons"}, "method": {"name": "Boltzmann equation at a constant relaxation time, on r²SCAN's bands with spin–orbit coupling", "program": "The DFT code and BoltzTraP2 26.3.1", "known_error": "In our only tests with gaps over 1 eV in r²SCAN, on three oxides and TiCoSb, whose gaps reach 2.2 eV, it fell short of all 14 measured coefficients, typically by a third."}, "notes": ["BoltzTraP2 interpolated the bands from 53 k-points that symmetry leaves distinct, and misses further points near the edges by about 3 meV.", "Each mass is that of one parabolic band with as many electrons and the same conductivity or Seebeck coefficient.", "While one sign of carrier conducts, the coefficient depends on how the relaxation time changes with energy, and not on its length. The second set of values has scattering in proportion to the density of states, which in doped crystals missed measurements by more, nearly always falling short, and sometimes had the wrong sign.", "The highest power factor is sought among the dopings of 10¹⁷ to 10²¹ per cm³ that give the coefficient the carriers' own sign, and leave the Fermi level within 0.5 eV of the gap.", "Doping only moves the Fermi level in the static crystal's bands, which is crude at 10²¹ per cm³. Phonon drag and polarons are left out, and whether the crystal can be so doped or so heated isn't calculated.", "The remaining notes are on the crystal's structure and ground state.", "With spin–orbit coupling a gap in r²SCAN is usually too narrow, so it needn't be nearer the real one than the gap without."], "caution": "The crystal's structure or ground state is in some doubt; see the notes after the results.", "values": {"net_doping_per_cm3": [1e+18, 1e+19, 1e+20, 1e+21], "seebeck_coefficient_microvolt_per_K": {"300 K": [-542, -345, -162, -44], "600 K": [-634, -436, -243, -78], "900 K": [-680, -482, -286, -102]}, "seebeck_coefficient_with_scattering_by_density_of_states_microvolt_per_K": {"300 K": [-496, -301, -127, -3], "600 K": [-583, -386, -194, -37], "900 K": [-633, -435, -239, -72]}, "conductivity_over_relaxation_time_1e18_per_ohm_m_s": {"300 K": [0.027, 0.27, 2.5, 20], "600 K": [0.023, 0.23, 2.3, 18], "900 K": [0.02, 0.2, 2.0, 16]}, "fermi_level_above_the_conduction_band_bottom_eV": {"300 K": [-0.1, -0.04, 0.03, 0.21], "600 K": [-0.26, -0.14, -0.01, 0.19], "900 K": [-0.44, -0.26, -0.08, 0.17]}, "conductivity_mass_in_electron_masses": {"300 K": [1.0, 1.0, 1.1, 1.4], "600 K": [1.2, 1.2, 1.2, 1.6], "900 K": [1.4, 1.4, 1.4, 1.8]}, "seebeck_mass_in_electron_masses": {"300 K": [1.5, 1.5, 1.5, 1.5], "600 K": [1.5, 1.5, 1.5, 1.4], "900 K": [1.4, 1.4, 1.4, 1.2]}, "highest_power_factor_over_relaxation_time_1e10_W_per_m_K2_s": {"300 K": 6.7, "600 K": 16, "900 K": 22}, "doping_at_that_power_factor_per_cm3": {"300 K": 1e+20, "600 K": 3e+20, "900 K": 4e+20}, "seebeck_coefficient_at_that_power_factor_microvolt_per_K": {"300 K": -139, "600 K": -155, "900 K": -176}, "gap_of_these_bands_eV": 2.57}, "structure": {"cell": {"a": 10.216}, "sites": [["Bi", "24f", 0.0159, 0.1769, 0.3189], ["Ti", "2a", 0, 0, 0], ["O", "8c", 0.1932, 0.1932, 0.1932], ["O", "8c", 0.3967, 0.3967, 0.3967], ["O", "24f", 0.0125, 0.3667, 0.7479]], "relaxed_in": "r²SCAN", "starting_structure": "a calculated one from the Materials Project"}, "ground_state": {"method": "r²SCAN", "program": "dft", "energy_above_hull_meV_per_atom": 0, "magnetic_order": "none"}, "notes_on_the_results": {"notes": ["The bands have a gap of 2.57 eV, against a gap of 2.86 eV without spin–orbit coupling.", "Within 0.3 eV of their bottom, the conduction bands have minima at a point near k = (0.73, 0, 0) (6 valleys, in one spin–orbit branch) and at H (one valley, 0.06 eV higher). Here k is in the reciprocal axes of the conventional cell. Valleys with a barrier of under 15 meV between them count as one. Where the coupling parts the spins, a valley that is named for a point may lie beside it.", "The remaining notes are on the crystal's structure and ground state.", "The ground state's band edges weren't searched for again with spin–orbit coupling, so its gap with that may be too wide.", "Without spin–orbit coupling, a wide gap in r²SCAN of an oxide of Bi is typically within about 10% of the measured edge of absorption."]}, "run_times": {"this_property": ["r²SCAN+SOC single point with band energies, 3 runs (33 atoms, 3×3×3 k-mesh): from 37 s (bands at 2 k-points) to 5.4 min (bands at 76 k-points) on 16 vCPUs (Intel Xeon), summing to 7.3 min.", "BoltzTraP2, band interpolation and Boltzmann transport (33 atoms, 36 bands, 53 irreducible k-points): 6 s on 4 vCPUs (AMD EPYC).", "BoltzTraP2, band interpolation and search for valleys (33 atoms, 36 bands, 53 irreducible k-points): 2 s on 4 vCPUs (AMD EPYC).", "Together these used 2.0 vCPU-hours."]}}